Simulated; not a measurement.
{"formula": "EuGa2Al2", "space_group": "I4/mmm", "property": "optical response and colour of a metal", "method": {"name": "r²SCAN", "program": "dft", "known_error": "In our tests on 21 metals, its reflectance near 633 nm missed the measured one by 4 percentage points in the median, but by 19 to 28 in copper, TiN and AuAl₂, and in an earlier test by 38 in VN."}, "notes": ["The spectrum is that of independent particles, without local fields or spin–orbit coupling. The free electrons' damping isn't calculated, but taken as 0.1 eV. The transitions between bands are smeared by 0.1 eV, and their lifetimes, which would smooth peaks and dips, are left out.", "A reflectance is a flat surface's at normal incidence, and the colour is that of its mirror reflection in daylight. They and ε are means over polarisations. The film is free-standing and has that mean ε, and the sunlight is AM1.5G. The sphere is far smaller than the wavelength, and a value for a range is a mean over photon energy. The dip is the lowest clear local minimum from 390 to 750 nm, and its place is only rough.", "These are the figures of the magnetic order that is given, and can change much with that order. The plasma energy and colour can be far off if the moments are false. r²SCAN misplaces the f levels of Eu, so the transitions from or to them are unreliable.", "The lowest plasmon is taken as the first energy at which ε₁ rises through zero with an ε₂ under 2, or under 5 if that zero is sharp. The strongest peak of energy loss can lie far higher. Over 8 eV ε₁ often grazes zero, so the plasmon can be many eV wide, and another zero could have counted. Its energy hasn't been tested against measurement.", "The remaining notes are on the crystal's structure and ground state.", "r²SCAN puts Eu's filled 4f levels too high, which narrows the gap of a compound of divalent Eu or closes it, and its volume can be 5% too small.", "r²SCAN can choose the wrong magnetic order in a metal."], "structure": {"cell": {"a": 4.275, "c": 10.918}, "sites": [["Eu", "2a", 0, 0, 0], ["Ga", "4e", 0, 0, 0.3861], ["Al", "4d", 0, 0.5, 0.25]], "relaxed_in": "r²SCAN", "starting_structure": "a calculated one from the Materials Project"}, "values": {"unscreened_plasma_energy_of_free_electrons_eV": 3.88, "least_unscreened_plasma_energy_over_polarisations_eV": 3.1, "polarisation_of_plasmon_and_onset": "across c", "lowest_plasmon_eV": 13.87, "interband_onset_eV": null, "reflectance_percent": {"450 nm": 59, "550 nm": 55, "633 nm": 50, "650 nm": 50}, "permittivity_at_633_nm": {"ε1": 7.7, "ε2": 21}, "dip_in_reflectance": {"wavelength_nm": 640, "reflectance_percent": 50}, "interband_ε2": {"0.5 eV": 55, "0.75 eV": 37, "1 eV": 29, "1.25 eV": 25, "1.5 eV": 24, "2 eV": 21, "3 eV": 21, "5 eV": 6.4}, "colour_CIELAB": {"L*": 79, "a*": -2, "b*": -4, "C*": 5}, "sunlight_absorbed_by_an_opaque_piece_percent": 42, "daylight_through_a_10_nm_film_percent": 17, "width_of_hyperbolic_range_eV": 0.0, "absorption_of_a_small_sphere_in_water_um2_per_um3": {"400 to 700 nm": 10, "700 to 1350 nm": 5.4}, "mean_interband_ε2_from_800_to_2500_nm": 32}, "ground_state": {"method": "r²SCAN", "program": "dft", "energy_above_hull_meV_per_atom": 0, "magnetic_order": "ferromagnetic"}, "notes_on_the_results": {"notes": ["The free electrons' plasma energy is 3.88 eV (4.2 across c and 3.1 along c). The plasmon is given for light polarised across c, where the crystal conducts best. That polarisation's ε₁ first rises through zero at 1.68 eV, but with an ε₂ of 20 that is too damped to count as a plasmon. The lowest zero that is sharp, or has little loss, is the plasmon at 13.87 eV.", "Up to 8 eV, the mean ε₂ of the transitions between bands has a local peak of 27 at 2.4 eV. For light polarised across c, the ε₂ of the transitions between bands is already over 1 at 0.3 eV, the lowest energy that is looked at, so no onset is given. A clear window, in which it stays under 1 just above the plasmon, is looked for only where the plasmon lies under 5 eV.", "At 633 nm, depending on the polarisation, it reflects 49% across c and 53% along c, a contrast of 5 points by the unrounded values.", "The absorption of a small sphere of it in water has no strong, clear peak between 0.5 and 5 eV, but rises to 59 μm² per μm³ by 5 eV. The sphere's plasmon needs ε₁ near −3.5 and a small ε₂.", "From 0.88 eV to 1.68 eV, ε₁ is negative for one polarisation and positive for another, and that is the widest of several such stretches. But to count as hyperbolic it has to be larger in size than ε₂ in both, and no such range is 0.05 eV wide. Within that stretch it comes nearest at 1.04 eV, where ε is −9.1 + 32i across c and 7.1 + 25i along c."]}, "run_times": {"this_property": ["r²SCAN single point with independent-particle optics (5 atoms, 1,024 k-points, 42 empty bands, spin-polarised): 8.7 min on 4 vCPUs (AMD EPYC)."]}}